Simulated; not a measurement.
{"formula": "InMoO4", "space_group": "P2_1/c", "property": "infrared spectrum", "method": {"name": "r²SCAN+U (U = 2.7 eV on Mo), from the harmonic vibrations at Γ and the Born charges, with those charges from Berry phases, and with the electronic permittivity in HSE06", "program": "dft", "known_error": "In our tests of r²SCAN on 200 measured infrared and Raman lines of 41 crystals, half of the frequencies were within 1.6% and nine in ten within 7%, soft ones worst, but no intensity was compared with a measurement; none of those tests was on a magnet."}, "notes": ["In our tests HSE06's electronic permittivity was 5% below the measured one in MnO, and 7 to 25% below PBEsol+U's in four oxides.", "By symmetry, the optical modes are 18Ag + 18Bg, seen in Raman spectra alone; and 17Au + 16Bu, seen in infrared spectra alone.", "Only a few kinds of bond are examined in naming a mode's motion, so it may also stretch others.", "The lines are at their harmonic, transverse frequencies. Stability away from Γ wasn't calculated. Intensities are areas, averaged over directions and for a mole of the formula as it's written. A relative one has the largest as 100, and is null where symmetry forbids the line. Brackets give the direction of the field that is absorbed. Only the main shares of the kinetic energy are given.", "The remaining notes are on the crystal's structure and ground state.", "The gap in r²SCAN+U may be too narrow, but a U on Mo or W can also open a gap in a crystal that is really a metal.", "r²SCAN+U can choose the wrong magnetic order, or give one to a crystal that really has none.", "A U can give moments to a compound with one d electron that really has none, as it does the metal SrVO₃, and VO₂, whose ions really pair."], "caution": "Some of these results are doubtful; see the notes after them.", "structure": {"cell": {"a": 7.453, "b": 5.256, "c": 7.497, "beta": 101.06}, "sites": [["In", "4e", 0.1613, 0.2385, 0.3469], ["Mo", "4e", 0.3291, 0.748, 0.6679], ["O", "4e", 0.1026, 0.5738, 0.1884], ["O", "4e", 0.1954, 0.0547, 0.091], ["O", "4e", 0.3103, 0.6071, 0.9275], ["O", "4e", 0.4429, 0.1006, 0.7916]], "relaxed_in": "r²SCAN+U (U = 2.7 eV on Mo)", "starting_structure": "a calculated one from the Alexandria database"}, "values": {"infrared_active_lines": 33, "strongest_line_cm-1": 464, "its_intensity_km_per_mol": 1104, "total_intensity_km_per_mol": 7857, "highest_polar_longitudinal_frequency_cm-1": 815, "lines": [{"frequency_cm-1": 65, "symmetry": "Bg", "relative_intensity": null, "raman_active": true, "kinetic_energy": "In 63%, Mo 30%"}, {"frequency_cm-1": 68, "symmetry": "Ag", "relative_intensity": null, "raman_active": true, "kinetic_energy": "In 66%, Mo 24%"}, {"frequency_cm-1": 112, "symmetry": "Bg", "relative_intensity": null, "raman_active": true, "kinetic_energy": "In 47%, Mo 30%, O 23%"}, {"frequency_cm-1": 113, "symmetry": "Ag", "relative_intensity": null, "raman_active": true, "kinetic_energy": "In 68%, Mo 22%"}, {"frequency_cm-1": 117, "symmetry": "Au (∥ b)", "relative_intensity": 0, "raman_active": false, "kinetic_energy": "In 84%"}, {"frequency_cm-1": 131, "symmetry": "Bg", "relative_intensity": null, "raman_active": true, "kinetic_energy": "In 63%, Mo 23%"}, {"frequency_cm-1": 140, "symmetry": "Bu (⊥ b)", "relative_intensity": 12, "raman_active": false, "kinetic_energy": "In 48%, O 31%, Mo 22%"}, {"frequency_cm-1": 142, "symmetry": "Ag", "relative_intensity": null, "raman_active": true, "kinetic_energy": "In 65%, Mo 19%, O 15%"}, {"frequency_cm-1": 148, "symmetry": "Au (∥ b)", "relative_intensity": 4, "raman_active": false, "kinetic_energy": "In 51%, O 44%"}, {"frequency_cm-1": 161, "symmetry": "Ag", "relative_intensity": null, "raman_active": true, "kinetic_energy": "Mo 55%, In 41%"}, {"frequency_cm-1": 167, "symmetry": "Bu (⊥ b)", "relative_intensity": 17, "raman_active": false, "kinetic_energy": "In 54%, Mo 23%, O 22%"}, {"frequency_cm-1": 177, "symmetry": "Bu (⊥ b)", "relative_intensity": 13, "raman_active": false, "kinetic_energy": "In 73%, O 20%"}, {"frequency_cm-1": 182, "symmetry": "Bg", "relative_intensity": null, "raman_active": true, "kinetic_energy": "O 78%"}, {"frequency_cm-1": 188, "symmetry": "Au (∥ b)", "relative_intensity": 9, "raman_active": false, "kinetic_energy": "O 45%, Mo 30%, In 25%"}, {"frequency_cm-1": 188, "symmetry": "Ag", "relative_intensity": null, "raman_active": true, "kinetic_energy": "Mo 65%, O 19%, In 16%"}, {"frequency_cm-1": 194, "symmetry": "Bg", "relative_intensity": null, "raman_active": true, "kinetic_energy": "O 40%, In 36%, Mo 24%"}, {"frequency_cm-1": 199, "symmetry": "Ag", "relative_intensity": null, "raman_active": true, "kinetic_energy": "O 48%, Mo 36%, In 17%"}, {"frequency_cm-1": 204, "symmetry": "Bu (⊥ b)", "relative_intensity": 47, "raman_active": false, "kinetic_energy": "O 78%"}, {"frequency_cm-1": 222, "symmetry": "Bu (⊥ b)", "relative_intensity": 10, "raman_active": false, "kinetic_energy": "Mo 68%, O 29%"}, {"frequency_cm-1": 223, "symmetry": "Au (∥ b)", "relative_intensity": 7, "raman_active": false, "kinetic_energy": "O 51%, In 37%"}, {"frequency_cm-1": 241, "symmetry": "Au (∥ b)", "relative_intensity": 2, "raman_active": false, "kinetic_energy": "Mo 60%, O 28%"}, {"frequency_cm-1": 246, "symmetry": "Ag", "relative_intensity": null, "raman_active": true, "kinetic_energy": "O 84%"}, {"frequency_cm-1": 249, "symmetry": "Bu (⊥ b)", "relative_intensity": 33, "raman_active": false, "kinetic_energy": "O 67%, Mo 28%"}, {"frequency_cm-1": 251, "symmetry": "Bg", "relative_intensity": null, "raman_active": true, "kinetic_energy": "Mo 51%, O 38%"}, {"frequency_cm-1": 257, "symmetry": "Au (∥ b)", "relative_intensity": 0, "raman_active": false, "kinetic_energy": "O 92%"}, {"frequency_cm-1": 274, "symmetry": "Ag", "relative_intensity": null, "raman_active": true, "kinetic_energy": "O 87%"}, {"frequency_cm-1": 282, "symmetry": "Au (∥ b)", "relative_intensity": 38, "raman_active": false, "kinetic_energy": "O 75%, Mo 21%"}, {"frequency_cm-1": 283, "symmetry": "Bg", "relative_intensity": null, "raman_active": true, "kinetic_energy": "O 48%, In 38%"}, {"frequency_cm-1": 290, "symmetry": "Ag", "relative_intensity": null, "raman_active": true, "kinetic_energy": "O 94%"}, {"frequency_cm-1": 298, "symmetry": "Au (∥ b)", "relative_intensity": 0, "raman_active": false, "kinetic_energy": "O 54%, Mo 31%"}, {"frequency_cm-1": 308, "symmetry": "Au (∥ b)", "relative_intensity": 4, "raman_active": false, "kinetic_energy": "Mo 55%, O 27%, In 17%"}, {"frequency_cm-1": 309, "symmetry": "Bu (⊥ b)", "relative_intensity": 17, "raman_active": false, "kinetic_energy": "O 60%, Mo 36%"}, {"frequency_cm-1": 309, "symmetry": "Bg", "relative_intensity": null, "raman_active": true, "kinetic_energy": "Mo 42%, O 39%, In 19%"}, {"frequency_cm-1": 320, "symmetry": "Bu (⊥ b)", "relative_intensity": 21, "raman_active": false, "kinetic_energy": "O 91%"}, {"frequency_cm-1": 322, "symmetry": "Ag", "relative_intensity": null, "raman_active": true, "kinetic_energy": "O 92%"}, {"frequency_cm-1": 348, "symmetry": "Bg", "relative_intensity": null, "raman_active": true, "kinetic_energy": "O 86%"}, {"frequency_cm-1": 348, "symmetry": "Au (∥ b)", "relative_intensity": 0, "raman_active": false, "kinetic_energy": "O 96%"}, {"frequency_cm-1": 366, "symmetry": "Bu (⊥ b)", "relative_intensity": 7, "raman_active": false, "kinetic_energy": "O 98%"}, {"frequency_cm-1": 380, "symmetry": "Bg", "relative_intensity": null, "raman_active": true, "kinetic_energy": "O 81%, Mo 17%"}, {"frequency_cm-1": 387, "symmetry": "Ag", "relative_intensity": null, "raman_active": true, "kinetic_energy": "O 83%"}, {"frequency_cm-1": 403, "symmetry": "Bg", "relative_intensity": null, "raman_active": true, "kinetic_energy": "O 98%"}, {"frequency_cm-1": 421, "symmetry": "Ag", "relative_intensity": null, "raman_active": true, "kinetic_energy": "O 93%"}, {"frequency_cm-1": 426, "symmetry": "Au (∥ b)", "relative_intensity": 8, "raman_active": false, "kinetic_energy": "O 98%"}, {"frequency_cm-1": 432, "symmetry": "Bu (⊥ b)", "relative_intensity": 16, "raman_active": false, "kinetic_energy": "O 95%"}, {"frequency_cm-1": 440, "symmetry": "Bg", "relative_intensity": null, "raman_active": true, "kinetic_energy": "O 96%"}, {"frequency_cm-1": 444, "symmetry": "Au (∥ b)", "relative_intensity": 23, "raman_active": false, "kinetic_energy": "O 94%"}, {"frequency_cm-1": 462, "symmetry": "Bg", "relative_intensity": null, "raman_active": true, "kinetic_energy": "O 92%"}, {"frequency_cm-1": 464, "symmetry": "Bu (⊥ b)", "relative_intensity": 100, "raman_active": false, "kinetic_energy": "O 90%", "motion": "stretches Mo–O"}, {"frequency_cm-1": 467, "symmetry": "Ag", "relative_intensity": null, "raman_active": true, "kinetic_energy": "O 89%"}, {"frequency_cm-1": 491, "symmetry": "Ag", "relative_intensity": null, "raman_active": true, "kinetic_energy": "O 95%"}, {"frequency_cm-1": 494, "symmetry": "Au (∥ b)", "relative_intensity": 40, "raman_active": false, "kinetic_energy": "O 91%"}, {"frequency_cm-1": 499, "symmetry": "Bu (⊥ b)", "relative_intensity": 100, "raman_active": false, "kinetic_energy": "O 92%"}, {"frequency_cm-1": 511, "symmetry": "Bg", "relative_intensity": null, "raman_active": true, "kinetic_energy": "O 88%", "motion": "stretches Mo–O"}, {"frequency_cm-1": 522, "symmetry": "Ag", "relative_intensity": null, "raman_active": true, "kinetic_energy": "O 96%", "motion": "stretches Mo–O"}, {"frequency_cm-1": 530, "symmetry": "Bu (⊥ b)", "relative_intensity": 49, "raman_active": false, "kinetic_energy": "O 93%", "motion": "stretches Mo–O"}, {"frequency_cm-1": 571, "symmetry": "Bg", "relative_intensity": null, "raman_active": true, "kinetic_energy": "O 95%"}, {"frequency_cm-1": 582, "symmetry": "Bu (⊥ b)", "relative_intensity": 33, "raman_active": false, "kinetic_energy": "O 98%", "motion": "stretches Mo–O"}, {"frequency_cm-1": 614, "symmetry": "Ag", "relative_intensity": null, "raman_active": true, "kinetic_energy": "O 97%", "motion": "stretches Mo–O"}, {"frequency_cm-1": 620, "symmetry": "Au (∥ b)", "relative_intensity": 2, "raman_active": false, "kinetic_energy": "O 91%", "motion": "stretches Mo–O"}, {"frequency_cm-1": 624, "symmetry": "Au (∥ b)", "relative_intensity": 64, "raman_active": false, "kinetic_energy": "O 94%", "motion": "stretches Mo–O"}, {"frequency_cm-1": 637, "symmetry": "Bg", "relative_intensity": null, "raman_active": true, "kinetic_energy": "O 86%", "motion": "stretches Mo–O"}, {"frequency_cm-1": 649, "symmetry": "Bg", "relative_intensity": null, "raman_active": true, "kinetic_energy": "O 92%", "motion": "stretches Mo–O"}, {"frequency_cm-1": 660, "symmetry": "Ag", "relative_intensity": null, "raman_active": true, "kinetic_energy": "O 88%", "motion": "stretches Mo–O"}, {"frequency_cm-1": 671, "symmetry": "Au (∥ b)", "relative_intensity": 0, "raman_active": false, "kinetic_energy": "O 93%", "motion": "stretches Mo–O"}, {"frequency_cm-1": 674, "symmetry": "Bu (⊥ b)", "relative_intensity": 26, "raman_active": false, "kinetic_energy": "O 95%", "motion": "stretches Mo–O"}, {"frequency_cm-1": 733, "symmetry": "Ag", "relative_intensity": null, "raman_active": true, "kinetic_energy": "O 94%", "motion": "stretches Mo–O"}, {"frequency_cm-1": 774, "symmetry": "Au (∥ b)", "relative_intensity": 0, "raman_active": false, "kinetic_energy": "O 97%", "motion": "stretches Mo–O"}, {"frequency_cm-1": 781, "symmetry": "Bu (⊥ b)", "relative_intensity": 7, "raman_active": false, "kinetic_energy": "O 96%", "motion": "stretches Mo–O"}, {"frequency_cm-1": 794, "symmetry": "Bg", "relative_intensity": null, "raman_active": true, "kinetic_energy": "O 98%", "motion": "stretches Mo–O"}]}, "ground_state": {"method": "r²SCAN+U", "program": "dft", "energy_above_hull_meV_per_atom": 26, "magnetic_order": "ferromagnetic"}, "notes_on_the_results": {"notes": ["The second strongest line, at 499 cm⁻¹, is 100% as strong as the strongest, so a small error could make them change places.", "The Born charges, as means over directions and each element's atoms, are 3.88 for In, 6.30 for Mo and −2.55 for O. A line's dipole needn't follow from the mean Born charges, since their principal values run from −5.00 to −0.94 for O.", "The remaining notes are on the crystal's structure and ground state.", "Another structure of this formula, one from Alexandria in space group Cmmm, lies 18 meV per atom below the crystal."]}, "run_times": {"this_property": ["r²SCAN+U finite-difference Γ-point phonons with their ground state (24 atoms, 90 k-points, spin-polarised): 23 min on 16 vCPUs (Intel Xeon).", "r²SCAN+U single point with Berry-phase polarisation, 37 runs (24 atoms, 175 k-points, spin-polarised): 36 s to 2.7 min each on 16 vCPUs, summing to 60 min.", "HSE06 single point (24 atoms, 32 k-points, spin-polarised): 5.0 min on 16 vCPUs (Intel Xeon).", "HSE06 DFPT permittivity and Born charges with their ground state (24 atoms, 32 k-points, further k-points of its own for the field's response, spin-polarised): 25 min on 32 vCPUs (Intel Xeon).", "Together these used 37 vCPU-hours."]}}